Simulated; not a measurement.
{"formula": "La7In3", "space_group": "Immm", "property": "Bader charges", "method": {"name": "r²SCAN, with Bader's analysis of the density", "program": "our DFT code", "known_error": "In our tests on over 100 crystals, our DFT code's and VASP's mean charges of an element differed by 0.01 e in the median, and by about 0.3 e at most, in perchlorates, where our DFT code's match a calculation with all the electrons."}, "notes": ["Sites are numbered by element in the order of the structure's list, and are given only where an element's atoms differ by 0.05 e or more.", "A Bader charge is not an oxidation state: in a salt it's usually smaller, and in an alloy it also counts how the atoms share the space.", "Our own script averages the atoms' charges, and gives any maximum of the density on a bond between two like atoms of a non-metal or metalloid to those atoms.", "Electrons between the atoms, as in an electride, count as an atom's unless the density has a maximum there."], "structure": {"cell": {"a": 5.549, "b": 7.088, "c": 16.586}, "sites": [["La", "2a", 0, 0, 0], ["La", "4j", 0.5, 0, 0.2947], ["La", "8l", 0, 0.2224, 0.4004], ["In", "2d", 0.5, 0, 0.5], ["In", "4i", 0, 0, 0.1977]], "relaxed_in": "r²SCAN", "starting_structure": "a calculated one from the Alexandria database"}, "values": {"mean_charges_e": {"La": 0.72, "In": -1.68}, "charges_of_unlike_sites_e": {"La1": 0.81, "La2": 0.97, "La3": 0.57, "In1": -1.64, "In2": -1.7}, "mean_basin_volumes_Å3": {"La": 29.4, "In": 40.0}}, "ground_state": {"method": "r²SCAN", "program": "our DFT code", "energy_above_hull_meV_per_atom": 9, "magnetic_order": "none"}, "run_times": {"this_property": ["Our DFT code, r²SCAN single point with Bader charges (10 atoms, 320 k-points): 45 s on 4 vCPUs (AMD EPYC)."]}}